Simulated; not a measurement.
{"formula": "Na2NdBiTe4", "space_group": "P2/m", "property": "effective masses", "method": {"name": "r²SCAN+rVV10 without spin–orbit coupling or phonons, as the bare bands' conductivity masses, averaged over each edge's carriers at 300 K", "program": "Our DFT code and BoltzTraP2 26.3.1", "known_error": "Without spin–orbit coupling, masses in compounds of Tl, Pb, Bi, Po or At can be far off, and in our tests on two lead chalcogenides were about four times the measured ones or more."}, "notes": ["A carrier's mass is the harmonic mean over directions.", "The distance to the next band is the least at one k-point, among the states within 0.1 eV of the edge.", "Spin–orbit coupling on its heavy atoms can change the masses markedly.", "Real 4f levels, which are left out, can lie within the gap, and then take the place of a band edge.", "Coordinates of k are in the reciprocal axes of the conventional cell.", "The remaining notes are on the crystal's structure and ground state.", "Nd is calculated as trivalent, with its 4f electrons held in the core, so their moment and levels are left out. Its PAW file is pslibrary's, regenerated with an added f projector that was set by agreement with VASP.", "Without spin–orbit coupling, the gap in r²SCAN+rVV10 of a compound of Pb, Bi or Po can be far wider than the real one, as it is in PbTe and Bi₂Te₃.", "With spin–orbit coupling a gap in r²SCAN+rVV10 is usually too narrow, so it needn't be nearer the real one than the gap without.", "The ground state's values with spin–orbit coupling are our DFT code's without it, plus the changes that VASP finds in r²SCAN, since our DFT code can't add it with our PAW files that hold 4f electrons in the core."], "caution": "Some of these results are doubtful; see the notes after them.", "structure": {"cell": {"a": 7.8, "b": 4.489, "c": 7.888, "beta": 109.18}, "sites": [["Na", "1a", 0, 0, 0], ["Na", "1e", 0.5, 0.5, 0], ["Nd", "1f", 0, 0.5, 0.5], ["Bi", "1g", 0.5, 0, 0.5], ["Te", "2m", 0.2503, 0, 0.7421], ["Te", "2n", 0.2558, 0.5, 0.2583]], "relaxed_in": "r²SCAN+rVV10", "starting_structure": "a calculated one from the Alexandria database"}, "values": {"electron_mass_mₑ": 0.26, "electron_masses_by_direction_mₑ": {"along b": 0.15, "along a": 0.34, "normal to the ab plane": 0.53}, "electron_density_of_states_mass_mₑ": 0.45, "effective_density_of_conduction_states_at_300_K_per_cm3": 7.7e+18, "conduction_bottom_at": "zone-boundary point k = (0.5, 0, 0)", "distance_to_the_next_conduction_band_eV": 0.45, "hole_mass_mₑ": 0.6, "hole_masses_by_direction_mₑ": {"at 14° from a": 0.46, "along b": 0.52, "at 14° from the normal to the ab plane": 1.1}, "hole_density_of_states_mass_mₑ": 0.99, "effective_density_of_valence_states_at_300_K_per_cm3": 2.5e+19, "valence_top_at": "zone-boundary point k = (0, 0.5, 0)", "distance_to_the_next_valence_band_eV": 0.0}, "ground_state": {"method": "r²SCAN+rVV10", "program": "our DFT code", "energy_above_hull_meV_per_atom": 8, "magnetic_order_without_4f_moments": "none"}, "notes_on_the_results": {"notes": ["HSE06 puts the conduction bottom at zone-boundary point k = (0, 0, 0.5), so the electrons' masses may differ from these.", "The remaining notes are on the crystal's structure and ground state.", "The ground state's band edges weren't searched for again with spin–orbit coupling, so its gap with that may be too wide."]}, "run_times": {"this_property": ["Our DFT code, r²SCAN+rVV10 single point with band energies, 5 runs (8 atoms, 32 k-points): from 4 s (bands at 72 k-points) to 25 s (bands at 284 k-points) on 16 vCPUs, summing to 72 s.", "Our DFT code, r²SCAN+rVV10 single point with band energies (8 atoms, 32 k-points, bands at 54 k-points): 14 s on 4 vCPUs (Intel Xeon).", "BoltzTraP2, band interpolation and Boltzmann transport (8 atoms, 6 bands, 630 irreducible k-points): 27 s on 4 vCPUs (Intel Xeon).", "Together these used 22 vCPU-minutes."]}}